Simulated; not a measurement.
{"formula": "YSc2GeC", "space_group": "P4/mmm", "property": "Bader charges", "method": {"name": "r²SCAN, with Bader's analysis of the density", "program": "our DFT code", "known_error": "In our tests on over 100 crystals, our DFT code's and VASP's mean charges of an element differed by 0.01 e in the median, and by about 0.3 e at most, in perchlorates, where our DFT code's match a calculation with all the electrons."}, "notes": ["A Bader charge is not an oxidation state: in a salt it's usually smaller, and in an alloy it also counts how the atoms share the space.", "Our own script averages the atoms' charges, and gives any maximum of the density on a bond between two like atoms of a non-metal or metalloid to those atoms.", "Electrons between the atoms, as in an electride, count as an atom's unless the density has a maximum there."], "values": {"mean_charges_e": {"Y": 1.61, "Sc": 1.52, "Ge": -2.25, "C": -2.39}, "mean_basin_volumes_Å3": {"Y": 15.5, "Sc": 12.2, "Ge": 37.7, "C": 17.8}}, "structure": {"cell": {"a": 4.467, "c": 4.783}, "sites": [["Y", "1a", 0, 0, 0], ["Sc", "2e", 0, 0.5, 0.5], ["Ge", "1c", 0.5, 0.5, 0], ["C", "1b", 0, 0, 0.5]], "relaxed_in": "r²SCAN", "starting_structure": "a calculated one from the Alexandria database"}, "ground_state": {"method": "r²SCAN", "program": "our DFT code", "energy_above_hull_meV_per_atom": 109, "magnetic_order": "none"}, "run_times": {"this_property": ["Our DFT code, r²SCAN single point with Bader charges (5 atoms, 896 k-points): 12 s on 4 vCPUs (Intel Xeon)."]}}